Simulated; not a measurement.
{"formula": "AgAlSi2O6", "space_group": "C2/c", "property": "effective masses", "method": {"name": "r²SCAN without spin–orbit coupling or phonons, as the bare bands' conductivity masses, averaged over each edge's carriers at 300 K", "program": "The DFT code and BoltzTraP2 26.3.1", "known_error": "We have no test on bands as narrow as its holes', whose masses depend strongly on the functional, and whose real carriers often hop as small polarons, while in our tests the electrons' masses of 12 semiconductors were 8% off HSE06's."}, "notes": ["A carrier's mass is the harmonic mean over directions.", "The distance to the next band is the least at one k-point, among the states within 0.1 eV of the edge.", "Coordinates of k are in the reciprocal axes of the conventional cell.", "The remaining notes are on the crystal's structure and ground state.", "r²SCAN puts Cu's and Ag's filled d levels too high, so such a compound's gap is typically 0.8 to 1.5 eV too narrow, and can close."], "structure": {"cell": {"a": 9.943, "b": 10.891, "c": 5.254, "beta": 113.27}, "sites": [["Ag", "4e", 0, 0.093, 0.25], ["Al", "4e", 0, 0.7737, 0.25], ["Si", "8f", 0.2013, 0.4184, 0.1791], ["O", "8f", 0.0925, 0.3061, 0.0517], ["O", "8f", 0.1272, 0.125, 0.7018], ["O", "8f", 0.1775, 0.4773, 0.4426]], "relaxed_in": "r²SCAN", "starting_structure": "a calculated one from the Alexandria database"}, "values": {"electron_mass_mₑ": 0.62, "electron_masses_by_direction_mₑ": {"at 12° from the normal to the ab plane": 0.54, "along b": 0.66, "at 12° from a": 0.69}, "electron_density_of_states_mass_mₑ": 0.61, "effective_density_of_conduction_states_at_300_K_per_cm3": 1.2e+19, "conduction_bottom_at": "Γ", "distance_to_the_next_conduction_band_eV": 2.48, "hole_mass_mₑ": 3.3, "hole_masses_by_direction_mₑ": {"normal to the ab plane": 2.0, "along b": 4.4, "along a": 5.1}, "hole_density_of_states_mass_mₑ": 3.1, "effective_density_of_valence_states_at_300_K_per_cm3": 1.4e+20, "valence_top_at": "zone-boundary point k = (0, 1, 0)", "distance_to_the_next_valence_band_eV": 0.32}, "ground_state": {"method": "r²SCAN", "program": "dft", "energy_above_hull_meV_per_atom": 45, "magnetic_order": "none"}, "run_times": {"this_property": ["r²SCAN single point with band energies, 5 runs (20 atoms, 36 k-points): from 10 s (bands at 63 k-points) to 32 s (bands at 320 k-points) on 16 vCPUs (AMD EPYC), summing to 97 s.", "BoltzTraP2, band interpolation and Boltzmann transport (20 atoms, 3 bands, 470 irreducible k-points): 5 s on 4 vCPUs (AMD EPYC).", "Together these used 26 vCPU-minutes."]}}